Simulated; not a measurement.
{"formula": "Hf5Co4In", "space_group": "P4/mmm", "property": "magnetic ground state among collinear orders", "method": {"name": "r²SCAN", "program": "dft", "known_error": "On metals of V to Ni other than oxides and halides in our tests, it told rightly whether a magnet has a net moment or is an antiferromagnet in 82 of 96, made strong magnets' net moments 14% too large on average, and gave moments to 13 of 22 that have no magnetic order. Its competing phases and elements may have used any of our builds. Put on one zero, their energies agreed within 0.13 meV per atom in nine of ten, but about one magnetic run in fifty ended in another state."}, "notes": ["The moments are spins alone, and a site's is that within a sphere whose radius is about 0.4 of its atom's shortest bond.", "A label such as Hf1 counts that element's sites, in the structure's order.", "The values with spin–orbit coupling rest on a further run, with no atom moved and the spins started along c. All the others leave it out.", "r²SCAN puts the magnetic metals Cr, Fe and Co too low in energy beside many of their compounds, so one that has been made can seem unstable, most of all where that element is among its competing phases.", "Plain r²SCAN's moments in the antiferromagnetic metals that we tested were about right where the measured ones are large, but 1 to 2 μB too high where those are about 2 μB or less. Plain r²SCAN also gives moments, small or large, to many metals that have no magnetic order."], "caution": "Some of these results are doubtful; see the notes after them.", "values": {"magnetic_order": "antiferromagnetic", "kind_of_order_is_decided_in_this_method": false, "net_moment_μB_per_formula_unit": 0.0, "site_moments_μB": {"Hf1": [0.18, -0.18], "Hf2": [0.19, -0.19], "Hf3": [0.04, -0.04], "Co1": [1.41, -1.41], "Co2": [1.48, -1.48]}, "with_spin_orbit": {"sizes_of_spin_moments_μB": {"Hf": {"from": 0.04, "to": 0.19}, "Co": 1.46}}, "without_it_on_the_same_k_points": {"sizes_of_spin_moments_μB": {"Hf": {"from": 0.04, "to": 0.19}, "Co": 1.46}}, "list_of_orders": [{"order": "the ground state's order (spins opposed in none of the Co1–Co1 pairs at 3.15 Å, none of the Co1–Co2 pairs at 3.16 Å, none of the Co1–Co1 pairs at 3.18 Å and all of the Co2–Co2 pairs at 7.66 Å)", "energy_meV_per_magnetic_atom": -3.0}, {"order": "parallel spins", "energy_meV_per_magnetic_atom": 0}, {"order": "spins opposed in none of the Co1–Co1 pairs at 3.15 Å, half of the Co1–Co2 pairs at 3.16 Å, none of the Co1–Co1 pairs at 3.18 Å and all of the Co2–Co2 pairs at 7.66 Å", "energy_meV_per_magnetic_atom": 9.1}, {"order": "spins opposed in all of the Co1–Co1 pairs at 3.15 Å, none of the Co1–Co2 pairs at 3.16 Å, none of the Co1–Co1 pairs at 3.18 Å and none of the Co2–Co2 pairs at 7.66 Å", "energy_meV_per_magnetic_atom": 111}]}, "structure": {"cell": {"a": 3.153, "c": 17.166}, "sites": [["Hf", "1a", 0, 0, 0], ["Hf", "2g", 0, 0, 0.1848], ["Hf", "2g", 0, 0, 0.3706], ["Co", "2h", 0.5, 0.5, 0.0928], ["Co", "2h", 0.5, 0.5, 0.2768], ["In", "1d", 0.5, 0.5, 0.5]], "relaxed_in": "r²SCAN", "starting_structure": "a calculated one from the Alexandria database"}, "ground_state": {"method": "r²SCAN", "program": "dft", "energy_above_hull_meV_per_atom": 29}, "notes_on_the_results": {"notes": ["By their coarse meshes of k-points, the list's energies can be several meV off.", "The magnetic order is undecided, since the lowest states are too close to rank with confidence. One of them has a net moment of 4.2 μB per formula unit, and the values are for another. Spins are parallel out to 7.08 Å, and opposed in all of the Co2–Co2 pairs at 7.66 Å and in none of the Co1–Co2 pairs at 7.73 Å.", "This is the lowest state found from 28 collinear starts. The list's distances and energies, per Co, are from rougher runs with fewer k-points, on the structure relaxed from parallel spins. With the full k-points, and relaxed only where that promised a gain, this state lies 0.7 meV per Co below parallel spins. Relaxing this order promised next to no gain, so its structure is the one to which the parallel start relaxed. The list leaves out further states, from +19.3 up."]}}